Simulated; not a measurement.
{"formula": "CoF3", "space_group": "C2/c", "property": "magnetic ground state among collinear orders", "method": {"name": "r²SCAN+U (U = 2.3 eV on Co)", "program": "dft", "known_error": "On oxides and halides with a U in our tests, it told rightly whether a magnet has a net moment or is an antiferromagnet in 158 of 184, missed measured ordered moments by 0.3 μB on average, and gave an order to 10 of 11 that really have none."}, "notes": ["The moments are spins alone, and a site's is that within a sphere whose radius is about 0.4 of its atom's shortest bond.", "A label such as F2 counts that element's sites, in the structure's order.", "In our tests on five chlorides and bromides, the gap in r²SCAN with a U was up to 1.5 eV too narrow. We have tested no fluoride, whose gap may be several eV too narrow.", "With a U, an order of the d orbitals can distort a crystal far more than it really does."], "caution": "Some of these results are doubtful; see the notes after them.", "structure": {"cell": {"a": 8.714, "b": 4.946, "c": 5.327, "beta": 123.16}, "sites": [["Co", "4c", 0.25, 0.25, 0], ["F", "4e", 0, 0.6334, 0.25], ["F", "8f", 0.1907, 0.0495, 0.253]], "relaxed_in": "r²SCAN+U (U = 2.3 eV on Co)", "starting_structure": "a measured one from the Crystallography Open Database"}, "values": {"magnetic_order": "antiferromagnetic", "kind_of_order_is_decided_in_this_method": true, "net_moment_μB_per_formula_unit": 0.0, "site_moments_μB": {"Co": [3.11, -3.11], "F2": [0.06, -0.06]}, "list_of_orders": [{"order": "the ground state's order (spins opposed in all of the Co–Co pairs at 3.61 Å, all at 3.63 Å and none at 4.93 Å)", "energy_meV_per_magnetic_atom": -121}, {"order": "spins opposed in all of the Co–Co pairs at 3.61 Å, none at 3.63 Å and all at 4.93 Å", "energy_meV_per_magnetic_atom": -87}, {"order": "spins opposed in half of the Co–Co pairs at 3.61 Å, all at 3.63 Å and half at 4.93 Å", "energy_meV_per_magnetic_atom": -80}, {"order": "spins opposed in half of the Co–Co pairs at 3.61 Å, half at 3.63 Å and none at 4.93 Å", "energy_meV_per_magnetic_atom": -64}, {"order": "parallel spins", "energy_meV_per_magnetic_atom": 0}]}, "measured": ["The measured magnetic order is antiferromagnetic, in a G-type pattern (quoted by Jezierski et al., arXiv:2402.17399, 2024).", "A real order can be non-collinear, or repeat over a longer distance than any of the few arrangements that are calculated."], "ground_state": {"method": "r²SCAN+U", "program": "dft", "energy_above_hull_meV_per_atom": 0}, "notes_on_the_results": {"notes": ["By their coarse meshes of k-points, the list's energies can be several meV off.", "The crystal's relaxation began in space group R-3c with 8 atoms in the primitive cell, and didn't keep that symmetry.", "Spins are opposed in all of the Co–Co pairs at 3.63 Å and in all at 3.66 Å. The spins form alternating (001) layers, 2.2 Å apart. The pairs that F bridges at over 140° are Co–F–Co at 3.63 Å (145°) and 3.66 Å (145°), all opposed.", "This is the lowest state found from ten collinear starts. The list's distances and energies, per Co, are from rougher runs with fewer k-points, on the structure relaxed from parallel spins. With the two compared states relaxed and with the full k-points, this state lies 130 meV per Co below parallel spins. The list leaves out further states, from −63 up.", "The electrons with a U may settle in several states, and this is the lowest that a search found in this cell. The orbitals with a U have less symmetry than the starting structure, and the atoms were free to follow. A run that starts from free atoms' orbitals, with high parallel spins, ends instead in a metal. Before DFT's relaxation, which may have begun from a structure that a learned potential had relaxed, that lies 174 meV per atom above the lowest state that a search of the orbitals finds."]}}